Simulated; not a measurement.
{"material": "Fd-3m LaPt₂(100) on P-62m Pt₂Ge(10-10)", "family": "joints between two conductors", "design": {"substrate": "Pt2Ge", "film": "LaPt2", "fit": 1}, "method": "One abrupt interface between two stoichiometric slabs in vacuum, at 0 K, with the film strained to the substrate. Indices are on the axes of each space group's standard setting. Each crystal was relaxed beforehand in r²SCAN+rVV10 in VASP. The learned potential PET-MAD ranked its faces and endings, and with D3 chose the arrangement, and but for magnetic metals and some other magnets set the film's thinning and inner displacements and each slab's far face, which DFT holds as they are. r²SCAN+rVV10 in our DFT code (PAW, 480 eV, dipole correction) relaxed up to 6 Å on each side of the interface, and the same atoms of each slab alone, for up to three pairs of endings. The values are those of the pair with the highest work of separation less the cost of its two cuts, which is the potential's less what the bare slabs gain in DFT.", "check_against_measurements": {"summary": "The works were compared with published values for 30 pairs. The 6 pairs of solid elements, whose values rest on estimated surface energies, were 0.27 J/m² off (root mean square), but the 24 of a metal on a carbide, nitride or boride, mostly measured as liquid drops and then raised by 28% (the median by which the solid metals' calculated surface energies exceed their liquids' measured surface tensions), were 1.3 J/m² too high on average, and their differences hardly beat predicting none (1.15 against 1.26 J/m²). The work functions of 41 faces, nearly all of elements, were 0.31 eV off, and 0.11 eV too low on average. Works between other compounds, and the distance, are unchecked. About a fifth of the library was added after this comparison: most of its magnets, ordered alloys and semimetals, every crystal of over 24 atoms, and those with Pr, Nd or a noble gas.", "properties": {"work of separation": {"bar": "missed, with an error in a change of 1.18 J/m², against a bar of 0.45 and 1.44 for predicting no change", "least_change_taken_as_resolved": "1.45 J/m²"}, "contact potential": {"bar": "missed, with an error in a change of 0.41 eV, against a bar of 0.30 and 0.82 for predicting no change", "least_change_taken_as_resolved": "0.45 eV"}}}, "warnings": ["Nothing tests how far the two crystals would react in time, or whether this interface could be grown. Other faces, endings or oxygen contents can give very different values."], "caution": "Some of these results are doubtful; see the notes after them.", "substrate": {"formula": "Pt2Ge", "space_group": "P-62m", "lattice_lengths_A": [6.712, 6.712, 3.548], "face": "(10-10)", "cells_in_the_ending": 1, "outer_planes_before_relaxing": "PtGe, Pt at 0.6 Å, Pt₂Ge at 2.2 Å", "on_the_relaxed_bare_face": "each element's outermost atom lies at a depth of 0.0 Å for Ge and 0.0 Å for Pt", "bare_work_function_eV": 5.12}, "film": {"formula": "LaPt2", "space_group": "Fd-3m", "lattice_lengths_A": [7.801, 7.801, 7.801], "face": "(100)", "cells_in_the_ending": 1, "outer_planes_before_relaxing": "La, Pt₂ at 1.0 Å, La at 2.0 Å, Pt₂ at 2.9 Å", "on_the_relaxed_bare_face": "each element's outermost atom lies at a depth of 0.0 Å for La and 2.0 Å for Pt", "note": "The lattice lengths are the unstrained crystal's, and the bare levels the strained film's.", "bare_work_function_eV": 2.49}, "fit": "4 cells of LaPt₂(100) on 5 of Pt₂Ge(10-10), with [001] along [1-213], in 119.1 Å² and 162 atoms; the film is strained by +1.7% and −3.8% in the plane and +1.6% along its normal", "values": {"work_of_separation_J_per_m2": 3.36, "shortest_distance_across_A": 2.36, "contact_potential_eV": -2.63}, "standard_errors": {}, "definitions": {"work_of_separation_J_per_m2": "The energy to part the interface into two relaxed slabs, with the film still strained.", "shortest_distance_across_A": "The shortest distance between an atom of the substrate and one of the film.", "contact_potential_eV": "The film's work function less the substrate's, on the bare faces that join."}, "search": ["the learned potential PET-MAD, with D3's dispersion, relaxed 32 placings of 3 pairs of endings, and has a work of separation of 3.44 J/m² for this one", "Pt₂Ge ends, before relaxing and in one cell of its face, in PtGe, Pt at 0.6 Å, Pt₂Ge at 2.2 Å", "LaPt₂ ends, before relaxing and in one cell of its face, in La, Pt₂ at 1.0 Å, La at 2.0 Å, Pt₂ at 2.9 Å"], "other_endings": ["in the same DFT with LaPt₂ ending in Pt, La at 1.0 Å, Pt₂ at 2.0 Å, La at 2.9 Å (the cut goes through a plane of Pt₂, and leaves it partly filled, with Pt), which ranks 0.51 J/m² behind: contact potential −1.65 eV and work of separation 2.93 J/m², with a bare work function of 3.47 eV for LaPt₂ and Pt–Ge nearest across (its joined cell's furthest atom, of Pt, moved 1.97 Å; less sure, for a rearranged joined cell, the start of a reaction or of mixing and a slab that may have changed form)", "in the same DFT with LaPt₂ ending in Pt₂, La at 1.0 Å, Pt₂ at 2.0 Å, La at 2.9 Å, which ranks 0.63 J/m² behind: contact potential −1.23 eV and work of separation 2.83 J/m², with a bare work function of 3.89 eV for LaPt₂ and Pt–Ge nearest across (its joined cell's furthest atom, of Pt, moved 1.19 Å)"], "bonding": "shortest distance across 2.36 Å (Pt–Ge, the film's atom first); contacts within 1.17 times their covalent radii and 0.7 Å of both atoms' shortest: Pt–Ge 4.2 per nm² at 2.36–2.95 Å, Pt–Pt 9.2 per nm² at 2.60–3.12 Å, La–Pt 18.5 per nm² at 2.74–3.41 Å, La–Ge 2.5 per nm² at 3.05–3.22 Å", "structure": {"cell_A": [[3.548, 6.712, 0.0], [-14.192, 6.712, 0.0], [0.0, 0.0, 35.84]], "symbols": "Pt Ge Pt Pt Pt Ge Pt Ge Pt Pt Ge Pt Pt Pt Ge Pt Ge Pt Pt Ge Pt Pt Pt Ge Pt Ge Pt Pt Ge Pt Pt Pt Ge Pt Ge Pt Pt Ge Pt Pt Pt Ge Pt Ge Pt Pt Ge Pt Pt Pt Ge Pt Ge Pt Pt Ge Pt Pt Pt Ge Pt Ge Pt Pt Ge Pt Pt Pt Ge Pt Ge Pt Pt Ge Pt Pt Pt Ge Pt Ge Pt Pt Ge Pt Pt Pt Ge Pt Ge Pt Pt Pt La Pt Pt La Pt Pt La Pt Pt La Pt Pt La Pt Pt La Pt Pt La Pt Pt La Pt Pt La Pt Pt La Pt Pt La Pt Pt La Pt Pt La Pt Pt La Pt Pt La Pt Pt La Pt Pt La Pt Pt La Pt Pt La Pt Pt La Pt Pt La Pt Pt La Pt Pt La Pt Pt La", "substrate_atoms": 90, "positions_from_the_learned_potential_A": [[-10.68, 8.22, 6.69], [-12.45, 6.39, 6.67], [-8.91, 10.53, 7.03], [-10.68, 12.43, 8.37], [-8.91, 8.0, 8.82], [-10.68, 9.92, 8.64], [-8.9, 10.95, 10.27], [-8.79, 6.58, 10.7], [-10.66, 8.77, 10.91], [-10.69, 11.99, 12.34], [-8.95, 10.12, 12.58], [-8.83, 7.75, 12.91], [-10.32, 9.36, 15.16], [-8.74, 11.55, 14.53], [-10.62, 6.88, 14.4], [-8.76, 7.36, 16.33], [-9.09, 9.59, 17.4], [-9.87, 12.03, 17.2], [-7.13, 8.22, 6.69], [-8.91, 6.39, 6.67], [-5.36, 10.53, 7.03], [-10.68, 5.72, 8.37], [-5.36, 8.0, 8.82], [-7.13, 9.92, 8.64], [-8.9, 4.24, 10.27], [-5.24, 6.58, 10.7], [-7.12, 8.77, 10.91], [-10.66, 5.51, 12.19], [-5.62, 10.06, 12.59], [-5.4, 7.57, 12.89], [-6.98, 9.09, 14.65], [-9.07, 4.99, 14.48], [-7.1, 6.57, 14.48], [-4.66, 9.79, 16.19], [-8.43, 5.24, 17.5], [-7.12, 10.92, 16.74], [-3.58, 8.22, 6.69], [-5.36, 6.39, 6.67], [-5.36, 3.82, 7.03], [-7.13, 5.72, 8.37], [-1.81, 8.0, 8.82], [-3.58, 9.92, 8.64], [-5.36, 4.24, 10.27], [-1.7, 6.58, 10.7], [-3.57, 8.77, 10.91], [-7.14, 5.38, 12.22], [-5.06, 3.35, 12.47], [-1.51, 7.56, 12.95], [-3.46, 9.33, 13.8], [-5.24, 4.89, 14.44], [-3.46, 6.84, 14.36], [-2.68, 8.23, 17.48], [-5.26, 2.67, 15.6], [-6.11, 4.56, 17.07], [-0.04, 1.51, 6.69], [1.74, 6.39, 6.67], [1.74, 3.82, 7.03], [-0.04, 5.72, 8.37], [-12.46, 8.0, 8.82], [-0.03, 3.21, 8.64], [1.74, 4.24, 10.27], [-12.34, 6.58, 10.7], [-0.02, 2.06, 10.91], [0.05, 5.33, 12.23], [1.74, 3.31, 12.58], [-12.55, 7.62, 12.88], [-0.14, 2.58, 14.42], [1.82, 4.59, 14.77], [-10.76, 13.17, 14.59], [-12.48, 7.64, 15.74], [-12.13, 9.92, 16.83], [-1.64, 5.51, 17.57], [-0.04, 8.22, 6.69], [-1.81, 6.39, 6.67], [-1.81, 3.82, 7.03], [-3.59, 5.72, 8.37], [-1.81, 1.29, 8.82], [-3.58, 3.21, 8.64], [-1.81, 4.24, 10.27], [1.85, 6.58, 10.7], [-3.57, 2.06, 10.91], [-3.5, 5.44, 12.22], [-1.73, 3.34, 12.56], [-1.81, 0.88, 12.92], [-2.95, 2.03, 15.32], [-1.93, 4.8, 14.6], [0.04, 6.39, 14.51], [-0.19, 1.26, 17.54], [-1.16, 3.32, 16.58], [-4.05, 6.11, 16.56], [-3.66, 2.46, 29.16], [-4.58, 4.87, 29.17], [-3.23, 9.53, 28.85], [-1.87, 1.56, 27.3], [-1.03, 7.43, 27.3], [-4.12, 3.65, 26.49], [-7.22, 4.05, 25.39], [-2.78, 8.26, 25.37], [0.32, 7.85, 24.39], [-5.43, 3.24, 23.44], [-2.75, 4.07, 23.4], [-2.38, 7.05, 22.33], [-3.71, 2.4, 21.48], [-4.51, 4.9, 21.46], [-3.57, 9.5, 19.91], [-1.87, 1.61, 19.63], [-1.01, 7.42, 19.51], [-3.83, 3.48, 18.36], [-10.76, 5.81, 29.16], [-11.67, 8.22, 29.17], [-10.33, 12.89, 28.85], [-8.97, 4.92, 27.3], [-8.12, 10.78, 27.3], [-11.21, 7.01, 26.49], [-0.12, 0.7, 25.39], [-9.88, 11.62, 25.37], [-6.77, 11.2, 24.39], [-12.55, 6.69, 23.44], [-9.84, 7.38, 23.4], [-9.46, 10.39, 22.44], [-10.98, 5.71, 21.51], [-11.42, 8.31, 21.38], [-10.54, 12.76, 20.17], [-9.1, 5.02, 19.75], [-8.12, 10.71, 19.47], [-11.19, 6.94, 18.27], [-5.43, 7.49, 29.16], [-6.35, 9.9, 29.17], [-8.56, 7.85, 28.85], [-3.65, 6.6, 27.3], [-6.35, 5.75, 27.3], [-5.89, 8.69, 26.49], [-8.99, 9.09, 25.39], [-8.1, 6.58, 25.37], [-5.0, 6.17, 24.39], [-7.21, 8.2, 23.42], [-4.55, 9.09, 23.4], [-7.6, 5.24, 22.43], [-5.44, 7.42, 21.42], [-6.41, 9.93, 21.53], [-8.45, 7.89, 20.37], [-3.7, 6.49, 19.4], [-6.37, 5.67, 19.56], [-6.06, 7.86, 17.51], [1.66, 4.14, 29.16], [0.75, 6.55, 29.17], [-1.46, 4.5, 28.85], [-10.74, 9.95, 27.3], [0.75, 2.39, 27.3], [1.21, 5.33, 26.49], [-1.9, 5.73, 25.39], [-1.01, 3.23, 25.37], [-12.09, 9.52, 24.39], [-0.11, 4.9, 23.43], [2.55, 5.77, 23.43], [-0.56, 1.96, 22.45], [1.77, 4.07, 21.5], [0.75, 6.58, 21.5], [-1.04, 4.53, 20.23], [-10.92, 9.94, 19.11], [0.77, 2.29, 19.74], [1.06, 6.36, 17.36]], "relaxed_positions_A": [[-10.68, 8.22, 6.69], [-12.45, 6.39, 6.67], [-8.91, 10.53, 7.03], [-10.68, 12.43, 8.37], [-8.91, 8.0, 8.82], [-10.68, 9.92, 8.64], [-8.9, 10.95, 10.27], [-8.79, 6.58, 10.7], [-10.66, 8.77, 10.91], [-10.7, 12.01, 12.32], [-8.98, 10.1, 12.57], [-8.84, 7.72, 12.9], [-10.27, 9.33, 15.15], [-8.79, 11.53, 14.52], [-10.64, 6.86, 14.4], [-8.72, 7.35, 16.34], [-9.1, 9.62, 17.4], [-9.92, 12.09, 17.33], [-7.13, 8.22, 6.69], [-8.91, 6.39, 6.67], [-5.36, 10.53, 7.03], [-10.68, 5.72, 8.37], [-5.36, 8.0, 8.82], [-7.13, 9.92, 8.64], [-8.9, 4.24, 10.27], [-5.24, 6.58, 10.7], [-7.12, 8.77, 10.91], [-10.66, 5.5, 12.18], [-5.57, 10.06, 12.59], [-5.39, 7.58, 12.88], [-7.0, 9.08, 14.61], [-9.04, 4.99, 14.48], [-7.07, 6.57, 14.5], [-4.7, 9.81, 16.21], [-8.41, 5.25, 17.52], [-7.17, 10.98, 16.66], [-3.58, 8.22, 6.69], [-5.36, 6.39, 6.67], [-5.36, 3.82, 7.03], [-7.13, 5.72, 8.37], [-1.81, 8.0, 8.82], [-3.58, 9.92, 8.64], [-5.36, 4.24, 10.27], [-1.7, 6.58, 10.7], [-3.57, 8.77, 10.91], [-7.14, 5.38, 12.23], [-5.13, 3.33, 12.47], [-1.55, 7.54, 12.93], [-3.43, 9.26, 13.93], [-5.23, 4.88, 14.45], [-3.5, 6.8, 14.39], [-2.74, 8.26, 17.53], [-5.2, 2.67, 15.66], [-6.12, 4.51, 17.12], [-0.04, 1.51, 6.69], [1.74, 6.39, 6.67], [1.74, 3.82, 7.03], [-0.04, 5.72, 8.37], [-12.46, 8.0, 8.82], [-0.03, 3.21, 8.64], [1.74, 4.24, 10.27], [-12.34, 6.58, 10.7], [-0.02, 2.06, 10.91], [0.05, 5.35, 12.22], [1.76, 3.3, 12.58], [-12.56, 7.61, 12.87], [-0.18, 2.55, 14.44], [1.84, 4.59, 14.73], [-10.78, 13.22, 14.57], [-12.47, 7.63, 15.77], [-12.1, 9.91, 16.79], [-1.69, 5.58, 17.56], [-0.04, 8.22, 6.69], [-1.81, 6.39, 6.67], [-1.81, 3.82, 7.03], [-3.59, 5.72, 8.37], [-1.81, 1.29, 8.82], [-3.58, 3.21, 8.64], [-1.81, 4.24, 10.27], [1.85, 6.58, 10.7], [-3.57, 2.06, 10.91], [-3.52, 5.39, 12.22], [-1.73, 3.34, 12.56], [-1.83, 0.89, 12.89], [-2.92, 2.05, 15.28], [-1.91, 4.84, 14.56], [0.07, 6.4, 14.51], [-0.22, 1.4, 17.5], [-1.19, 3.43, 16.53], [-4.14, 6.17, 16.62], [-3.67, 2.47, 29.17], [-4.59, 4.88, 29.18], [-3.25, 9.54, 28.86], [-1.89, 1.57, 27.31], [-1.04, 7.44, 27.31], [-4.13, 3.66, 26.5], [-7.23, 4.06, 25.4], [-2.79, 8.27, 25.38], [0.31, 7.86, 24.4], [-5.46, 3.27, 23.42], [-2.76, 4.05, 23.43], [-2.39, 7.03, 22.34], [-3.74, 2.4, 21.5], [-4.47, 4.94, 21.49], [-3.52, 9.52, 20.0], [-1.89, 1.6, 19.65], [-1.03, 7.42, 19.53], [-3.82, 3.5, 18.39], [-10.77, 5.82, 29.17], [-11.69, 8.23, 29.18], [-10.34, 12.9, 28.86], [-8.98, 4.93, 27.31], [-8.14, 10.79, 27.31], [-11.23, 7.02, 26.5], [-0.14, 0.71, 25.4], [-9.89, 11.63, 25.38], [-6.79, 11.21, 24.4], [-12.58, 6.71, 23.44], [-9.86, 7.38, 23.41], [-9.47, 10.4, 22.44], [-10.99, 5.73, 21.52], [-11.45, 8.33, 21.42], [-10.47, 12.79, 20.19], [-9.13, 4.99, 19.75], [-8.1, 10.7, 19.46], [-11.13, 6.91, 18.25], [-5.45, 7.5, 29.17], [-6.36, 9.91, 29.18], [-8.57, 7.86, 28.86], [-3.66, 6.6, 27.31], [-6.36, 5.76, 27.31], [-5.9, 8.7, 26.5], [-9.01, 9.1, 25.4], [-8.12, 6.59, 25.38], [-5.01, 6.18, 24.4], [-7.23, 8.23, 23.46], [-4.55, 9.09, 23.41], [-7.63, 5.28, 22.43], [-5.51, 7.42, 21.45], [-6.41, 9.95, 21.57], [-8.51, 7.9, 20.39], [-3.74, 6.55, 19.43], [-6.37, 5.67, 19.6], [-6.13, 7.93, 17.61], [1.65, 4.14, 29.17], [0.73, 6.55, 29.18], [-1.47, 4.51, 28.86], [-10.76, 9.96, 27.31], [0.73, 2.4, 27.31], [1.19, 5.34, 26.5], [-1.91, 5.74, 25.4], [-1.02, 3.24, 25.38], [-12.11, 9.53, 24.4], [-0.13, 4.9, 23.44], [2.54, 5.79, 23.45], [-0.58, 1.97, 22.43], [1.77, 4.1, 21.49], [0.74, 6.61, 21.53], [-1.07, 4.53, 20.23], [-10.95, 9.95, 19.14], [0.76, 2.31, 19.74], [1.13, 6.33, 17.37]], "largest_force_eV_per_A": 0.037}, "notes_on_the_results": {"warnings": ["The joined cell has rearranged, moving an atom of Ge in Pt₂Ge by 2.2 Å and an atom of La in LaPt₂ by 1.5 Å, and another search could end elsewhere.", "The crystals have begun to react or mix, and the values include that. These atoms have lost at least half of their shortest bonds to their own crystal, and are bonded to the other: 1 Pt of Pt₂Ge (from Ge to Pt).", "Alone, the slab of LaPt₂ has rearranged, moving an atom of La by 3.5 Å. Its bare levels are that slab's, and the work is measured against it."]}, "run_times": ["structure search with the learned potential PET-MAD and D3 (162 atoms): 450 s on 16 vCPUs (AMD EPYC).", "r²SCAN+rVV10 relaxation of a slab in our DFT code, 7 runs (72 to 162 atoms): 109 to 1,293 s each on 16 vCPUs (AMD EPYC).", "r²SCAN+rVV10 single point of a slab in our DFT code, 7 runs (72 to 162 atoms): 63 to 564 s each on 16 vCPUs (AMD EPYC)."]}